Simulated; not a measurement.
{"formula": "Cu3Al2", "space_group": "R-3m", "property": "plasma frequency and Fermi velocity", "method": {"name": "r²SCAN", "program": "The DFT code and BoltzTraP2 26.3.1", "known_error": "In our tests on 28 metals, its plasma frequencies missed the measured ones by 13% in the median and were mostly too high, most of all in the magnets Fe and FeSn, at 1.7 and 2.6 times the measured."}, "notes": ["BoltzTraP2 interpolated the bands from 896 irreducible k-points. The sums over the Fermi surface are at 300 K, without spin–orbit coupling. The plasma frequency is Drude's, unscreened. All electrons are taken to have one mean free path λ, which isn't calculated. Correlations that make electrons heavier are left out."], "values": {"plasma_frequency_eV": 7.45, "rms_fermi_velocity_1e5_m_per_s": 12.8, "resistivity_times_mean_free_path_1e-16_ohm_m2": 11.5, "lowest_plasma_frequency_eV": 6.93, "highest_plasma_frequency_eV": 7.69, "resistivity_times_mean_free_path_along_best_axis_1e-16_ohm_m2": 10.8, "resistivity_times_mean_free_path_along_worst_axis_1e-16_ohm_m2": 13.3}, "structure": {"cell": {"a": 4.124, "c": 12.819}, "sites": [["Cu", "3a", 0, 0, 0], ["Cu", "6c", 0, 0, 0.1977], ["Al", "6c", 0, 0, 0.3968]], "relaxed_in": "r²SCAN", "starting_structure": "a calculated one from the Open Quantum Materials Database"}, "ground_state": {"method": "r²SCAN", "program": "dft", "energy_above_hull_meV_per_atom": 39, "magnetic_order": "none"}, "notes_on_the_results": {"notes": ["The plasma frequency is 7.69 eV in the ab plane and 6.93 along c, with a root mean square of 7.45. On their own k-mesh, these sums have 0.16 states per eV and atom at the Fermi level.", "The resistivity times λ is 10.8 × 10⁻¹⁶ Ω m² in the ab plane and 13.3 along c, with a harmonic mean of 11.5.", "The remaining notes are on the crystal's structure and ground state.", "The crystal's relaxation began in space group C2/m with 5 atoms in the primitive cell, and ended within 0.03 Å of the higher symmetry of space group R-3m."]}, "run_times": {"this_property": ["r²SCAN single point with band energies, 2 runs (5 atoms, 720 k-points): 16 s (bands at 320 k-points) and 18 s (bands at 336 k-points) on 4 vCPUs (AMD EPYC).", "r²SCAN single point with band energies (5 atoms, 720 k-points, bands at 896 k-points): 9 s on 16 vCPUs (AMD EPYC).", "BoltzTraP2, band interpolation and Boltzmann transport, 2 runs (5 atoms, 4 bands): 7 s (336 irreducible k-points) and 11 s (896 irreducible k-points) on 4 vCPUs (AMD EPYC).", "Together these used 5.9 vCPU-minutes."]}}